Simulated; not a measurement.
{"formula": "Zn2Sn2As3P", "space_group": "C2", "property": "point defect", "of": {"defect": "P vacancy"}, "method": {"name": "DD-RSH-CAM supercell at one k-point, with the atoms held where r²SCAN+rVV10 left them after a search in PBEsol, and corrected for its size", "program": "VASP 6.6.1, with our DFT code for the band gap and the permittivities, and pydefect 0.10.1 for the correction", "known_error": "Seven anion vacancies' levels were 0.2 eV from measured ones on average."}, "notes": ["Charges from +3 to −3 were calculated, in a supercell of 48 atoms whose images lie 10.8 Å apart. There, at one mean-value k-point, away from Γ, VASP relaxed 18 defect structures with PBEsol, and then, with r²SCAN+rVV10, the best at each charge that the defect held. A relaxation stops, often at its first step in the second functional, once it is predicted to gain under 4 meV more in the first or 8 meV in the second, and that gain is counted. One that runs out of steps may have up to 50 meV left. The size correction (after Kumagai and Oba) uses a static permittivity of 14.5 to 15.1 by axis."], "caution": "Some of these results are doubtful; see the notes after them.", "structure": {"cell": {"a": 12.968, "b": 5.792, "c": 5.775, "beta": 116.44}, "sites": [["Zn", "4c", 0.1206, 0, 0.8604], ["Sn", "4c", 0.1244, 0.4877, 0.3776], ["As", "2a", 0, 0.7662, 0], ["As", "4c", 0.2499, 0.7416, 0.7769], ["P", "2b", 0, 0.2252, 0.5]], "relaxed_in": "r²SCAN+rVV10", "starting_structure": "a calculated one from the Open Quantum Materials Database"}, "values": {"host_band_gap_eV": 1.07, "stable_charges": [1, 0, -1], "transition_levels": [{"charges": "+1/0", "above_valence_band_eV": 0.39, "below_conduction_band_eV": 0.68}, {"charges": "0/-1", "above_valence_band_eV": 0.62, "below_conduction_band_eV": 0.44}]}, "ground_state": {"method": "r²SCAN+rVV10", "program": "our DFT code", "energy_above_hull_meV_per_atom": 2, "magnetic_order": "none"}, "notes_on_the_results": {"notes": ["VASP then ran DD-RSH-CAM on three of the defect's structures and on the perfect cell, with the atoms held. Those are the states that were stable in r²SCAN or might become so, and the hybrid hasn't tested any other charge. The valence-band top is the perfect cell's highest level, moved by r²SCAN's step from its k-point to the true top, and the gap of 1.1 eV is DD-RSH-CAM's by our DFT code. These values leave out spin–orbit coupling, which narrows the ground state's gap by 0.07 eV. DD-RSH-CAM's share of exact exchange falls from 100% at short range to 8% at long range, which is the inverse of the crystal's electronic permittivity, and is half way between at 0.4 Å.", "As the Fermi level rises through the gap, the defect's charge goes from +1 to 0, then −1. (+1/0) lies 0.39 eV above the valence-band top and 0.68 eV below the conduction-band bottom. (0/−1) lies 0.62 eV above the valence-band top and 0.44 eV below the conduction-band bottom.", "Counting from the valence-band top, the study from r²SCAN+rVV10's energies, in HSE06's gap of 1.0 eV, has (0/−1) at 0.57 eV. That puts (0/−1) 0.40 eV below HSE06's conduction-band bottom.", "At a charge of +1, its 2 nearest Zn (at first 2.36 Å away) move about 0.45 Å outwards, and its 2 nearest Sn (at first 2.54 Å away) move about 0.35 Å inwards. At a charge of 0, with one unpaired electron and 63% of the atoms' spin on two Sn and two As, its 2 nearest Zn (at first 2.36 Å away) move about 0.35 Å outwards, and its 2 nearest Sn (at first 2.54 Å away) move about 0.4 Å inwards. At a charge of −1, its 2 nearest Zn (at first 2.36 Å away) move about 0.25 Å outwards, and its 2 nearest Sn (at first 2.54 Å away) move about 0.45 Å inwards.", "The charge 0 is stable by only 0.11 eV, which is within this method's error, so it may not be stable at all.", "The remaining notes are on the crystal's structure and ground state.", "At its size, the gap in r²SCAN+rVV10 is typically 20 to 40% too narrow, by our tests, and can be under half the real one."]}, "run_times": {"this_property": ["Our DFT code, r²SCAN DFPT permittivity and Born charges with their ground state (8 atoms, 200 k-points, further k-points of its own for the field's response): 3.3 min on 16 vCPUs (AMD EPYC).", "Our DFT code, RPA@r²SCAN dielectric matrix at one q-point with its ground state (8 atoms, 4 k-points, 810 empty bands, 150 eV screening cutoff): 16 s on 16 vCPUs (AMD EPYC).", "Our DFT code, DD-RSH-CAM single point (8 atoms, 75 k-points): 1.8 min on 16 vCPUs (AMD EPYC).", "Our DFT code, DD-RSH-CAM's screened stand-in single point with band energies (8 atoms, 75 k-points, bands at 3 k-points): 2.2 min on 16 vCPUs (AMD EPYC).", "Our DFT code, r²SCAN single point, 2 runs (8 atoms): 11 s (48 k-points) and 22 s (200 k-points) on 4 vCPUs (AMD EPYC).", "Our DFT code, r²SCAN single point with band energies (8 atoms, 135 k-points, bands at 172 k-points): 15 s on 16 vCPUs (AMD EPYC).", "Our DFT code, r²SCAN single point with band energies, 2 runs (8 atoms): 12 s (5×5×5 k-mesh, bands at 4 k-points) and 19 s (135 k-points, bands at 5 k-points) on 4 vCPUs (AMD EPYC).", "Our DFT code, HSE06 single point with band energies (8 atoms, 75 k-points, bands at 3 k-points): 1.9 min on 16 vCPUs (AMD EPYC).", "Our DFT code, r²SCAN DFPT Γ-point phonons, permittivity and Born charges with their ground state (8 atoms, 200 k-points, further k-points of its own for the field's response): 3.7 min on 16 vCPUs (AMD EPYC).", "pydefect, finite-size charge corrections, 21 runs: 2 to 3 s each on 4 vCPUs, summing to 49 s.", "Its runs, timed or not, include those on the perfect crystal, and the semilocal search for the defect's structures."]}}